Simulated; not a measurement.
{"formula": "In2AsP", "space_group": "P-4m2", "property": "self-trapping of a carrier as a small polaron", "of": {"carrier": "hole"}, "method": {"name": "r²SCAN+rVV10 supercell at one k-point, searched from several distortions in PBEsol, with the carrier's self-interaction avoided by taking its energy from an orbital of the distorted, neutral cell and its forces from a run with a twentieth of it", "program": "VASP 6.6.1, with our DFT code for the permittivities", "known_error": "In 34 cases in oxides and halides, of which only three were free holes, it agreed with measurement on whether a carrier traps itself."}, "notes": ["A starting distortion around a single atom was calculated for In, As and P."], "caution": "Some of these results are doubtful; see the notes after them.", "structure": {"cell": {"a": 4.231, "c": 5.98}, "sites": [["In", "2g", 0, 0.5, 0.2578], ["As", "1a", 0, 0, 0], ["P", "1c", 0.5, 0.5, 0.5]], "relaxed_in": "r²SCAN+rVV10", "starting_structure": "a calculated one from the Materials Project"}, "values": {"trapping_energy_eV": 0.0}, "ground_state": {"method": "r²SCAN+rVV10", "program": "our DFT code", "energy_above_hull_meV_per_atom": 5, "magnetic_order": "none"}, "notes_on_the_results": {"notes": ["The supercell has 48 atoms, and its images lie 11.2 Å apart. In that cell, at one mean-value k-point, away from Γ, VASP relaxed four starting distortions with PBEsol, in which none bound the hole, and then the likeliest of them with r²SCAN+rVV10. In r²SCAN+rVV10, at that k-point, the undistorted cell's highest filled orbital is 46% on As, 29% on P and 25% on In, counting only what lies within spheres about the atoms.", "No self-trapped hole was found. From the likeliest starting structure it spread too far to count as localised in both functionals, even when the forces that it exerts on the atoms were artificially increased. So the trapping energy is given as 0. A large polaron, wider than the cell, isn't ruled out.", "Another form of this crystal is 3 meV per atom lower, so this one may be unstable to a distortion that this supercell can't hold.", "The remaining notes are on the crystal's structure and ground state.", "At its size, the gap in r²SCAN+rVV10 is typically 20 to 40% too narrow, by our tests, and can be under half the real one."]}, "run_times": {"this_property": ["Our DFT code, r²SCAN single point, 2 runs (4 atoms): 4 s (96 k-points) and 6 s (392 k-points) on 4 vCPUs (AMD EPYC).", "Our DFT code, r²SCAN single point with band energies, 2 runs (4 atoms, 216 k-points): 6 s (bands at 3 k-points) and 10 s (bands at 123 k-points) on 4 vCPUs (AMD EPYC).", "Our DFT code, r²SCAN DFPT Γ-point phonons, permittivity and Born charges with their ground state (4 atoms, 392 k-points, further k-points of its own for the field's response): 32 s on 16 vCPUs (AMD EPYC)."]}}